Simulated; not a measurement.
{"series": "RuAl(110) | about 7.5 O atoms per nm² | another conductor", "what_changes": "that conductor, and with it the match of the lattices", "about": "These values are gathered from the members' own records, and the series may have further members that aren't given here. A pair of members is compared in the methods that have both. The methods disagree on it if two put it in opposite orders, each by more than any stated margin, and it's otherwise too close to tell if one is within that margin. Signs are counted likewise. A percentage is null where the mean size is within the margin. Agreement between methods doesn't show that they're right.", "quantities": [{"quantity": "the specific resistance at 300 K, in fΩ m²", "methods_and_checks": ["Landauer transmission at zero bias between perfect leads, by plane-wave DFT, with every method on one structure. The value is 1/G − (1/G₁ + 1/G₂)/2, where G₁ and G₂ are the ballistic conductances of the two leads alone. A join with foreign atoms is in the lowest form that was found with the conductors' faces free to rearrange, and not as a process would leave it. Leads of one conductor are aligned or twinned, so their clean join has no ordinary grain boundary and little or no resistance, whereas two conductors' has its own. Its values can differ twofold between nearly tied forms, or between repeats. This method missed its lab check. On sharp joins of 27 pairs of elemental metals, the main method differed from the resistances measured in cold, mostly sputtered multilayers by a factor of 1.8 on average, with 16 too high, and several off by over threefold. A magnet counted by a quarter of the sum of its two spins' resistances. Without the 4 pairs that mix most in those samples the mean factor was 1.6. Where two pairs' measurements differ by over 75%, it ordered them rightly 83% of the time. Through a layer of h-BN it was many orders of magnitude under the one measurement, whose transferred sheet may not have been in clean contact. We found no usable measurement for a conducting liner, a residue or a compound's join."], "members": [{"member": "Ru(0001)", "note": "It has 7.2 per nm². 15:8 cells of Ru:RuAl, with their closest rows 0° apart and strains of up to 2.0%. From the bottom up, the repeat's layers of atoms around the O are 15 Ru / 7 Al + 7 O + 7 Ru (over 1.4 Å) / 8 Al + 8 Ru / 8 Al + 8 Ru, with 2.4, 2.2 and 2.1 Å between their mean heights. The plane there that the fewest bonds between the leads' atoms cross has 36% as many as in the lower crystal, counting a bond as fading from 2.72 to 3.04 Å. r²SCAN's resistance is with spin, and with moments of up to 0.5 μB at or near the join. Without spin the same structure has 1.72 fΩ m² (5% less). PBEsol and LDA lost those moments, which may be an artefact of r²SCAN, so the value without spin is the one to compare across methods. In PBEsol and LDA: some or all of the moments that the run started with faded. The largest moment between the leads is 0.5 μB in r²SCAN, 0.0 μB in PBEsol and 0.0 μB in LDA. Other forms, in r²SCAN: 1.72 (0.03 J/m² higher, and with no moments) and 1.75 (0.04 J/m² higher).", "r²SCAN": 1.82, "PBEsol": 1.61, "LDA": 1.6}, {"member": "RuAl(110)", "note": "It has 7.9 per nm². From the bottom up, the repeat's layers of atoms around the O are 5 Al + 5 Ru / 4 Al + 4 Ru / 4 O + 1 Al / 4 Ru + 3 Al / 1 O / 5 Al + 5 Ru / 5 Al + 5 Ru, with 2.1, 1.2, 1.0, 1.1, 1.1 and 2.1 Å between their mean heights. The plane there that the fewest bonds between the leads' atoms cross has 57% as many as in the lower crystal, counting a bond as fading from 2.66 to 2.97 Å. r²SCAN's resistance is with spin, and with moments of up to 0.7 μB at or near the join. Without spin the same structure has 2.02 fΩ m² (2% less). PBEsol and LDA lost those moments, which may be an artefact of r²SCAN, so the value without spin is the one to compare across methods. In PBEsol and LDA: some or all of the moments that the run started with faded. The largest moment between the leads is 0.7 μB in r²SCAN, 0.0 μB in PBEsol and 0.0 μB in LDA. Other forms, in r²SCAN: 2.11 (0.08 J/m² higher, and with no moments) and 2.26 (0.10 J/m² higher, and with no moments).", "r²SCAN": 2.06, "PBEsol": 1.88, "LDA": 1.87}], "agreement": {"margin": 0.02, "all methods": {"on_each_member's_sign": {"agree": 2, "disagree": 0}, "on_each_pair's_order": {"agree": 1, "disagree": 0}}, "PBEsol against r²SCAN": {"on_each_member's_sign": {"agree": 2, "disagree": 0}, "on_each_pair's_order": {"agree": 1, "disagree": 0}, "mean_difference": -0.195, "mean_absolute_difference_as_percent_of_the_mean_size": 10.1, "mean_absolute_difference_in_changes_between_members_as_percent_of_their_mean_size": 12.5}, "LDA against r²SCAN": {"on_each_member's_sign": {"agree": 2, "disagree": 0}, "on_each_pair's_order": {"agree": 1, "disagree": 0}, "mean_difference": -0.205, "mean_absolute_difference_as_percent_of_the_mean_size": 10.6, "mean_absolute_difference_in_changes_between_members_as_percent_of_their_mean_size": 12.5}}}, {"quantity": "the least work of separation that was found, with the foreign atoms free to take either face, in J/m²", "methods_and_checks": ["Plane-wave DFT, at 0 K, with the other methods as single points. A join with foreign atoms is in the lowest form that was found with the conductors' faces free to rearrange, and not as a process would leave it. Leads of one conductor are aligned or twinned, so their clean join has no ordinary grain boundary and little or no resistance, whereas two conductors' has its own. Its values can differ twofold between nearly tied forms, or between repeats. The work of separation is the least that was found for a cut at the join, with the foreign atoms free to take any place on either face, so a fast crack may need more. The leads' atoms only relax after each such move, though that can rebuild a face. None comes from or goes to the bulk on parting, so the faces keep any vacancies of the join. Works of adhesion missed our lab check, on 12 similar pairs, nearly all with Cu. Clean cells at 0 K differed from the measurements, most of which were made hot, by 99% of their size on average (10 too high)."], "members": [{"member": "Ru(0001)", "note": "It has 7.2 per nm². 15:8 cells of Ru:RuAl, with their closest rows 0° apart and strains of up to 2.0%. From the bottom up, the repeat's layers of atoms around the O are 15 Ru / 7 Al + 7 O + 7 Ru (over 1.4 Å) / 8 Al + 8 Ru / 8 Al + 8 Ru, with 2.4, 2.2 and 2.1 Å between their mean heights. The plane there that the fewest bonds between the leads' atoms cross has 36% as many as in the lower crystal, counting a bond as fading from 2.72 to 3.04 Å. On parting, 1 Al of the leads moved by over 1 Å (up to 3.5), and the work includes whatever that rebuilding gains.", "r²SCAN": 2.42, "PBEsol": 2.67, "RPBE": 1.8}, {"member": "RuAl(110)", "note": "It has 7.9 per nm². From the bottom up, the repeat's layers of atoms around the O are 5 Al + 5 Ru / 4 Al + 4 Ru / 4 O + 1 Al / 4 Ru + 3 Al / 1 O / 5 Al + 5 Ru / 5 Al + 5 Ru, with 2.1, 1.2, 1.0, 1.1, 1.1 and 2.1 Å between their mean heights. The plane there that the fewest bonds between the leads' atoms cross has 57% as many as in the lower crystal, counting a bond as fading from 2.66 to 2.97 Å. On parting, 1 Al of the leads moved by over 1 Å (up to 1.1), and the work includes whatever that rebuilding gains.", "r²SCAN": 3.33, "PBEsol": 3.44, "RPBE": 2.62}], "agreement": {"margin": 0.05, "all methods": {"on_each_member's_sign": {"agree": 2, "disagree": 0}, "on_each_pair's_order": {"agree": 1, "disagree": 0}}, "PBEsol against r²SCAN": {"on_each_member's_sign": {"agree": 2, "disagree": 0}, "on_each_pair's_order": {"agree": 1, "disagree": 0}, "mean_difference": 0.18, "mean_absolute_difference_as_percent_of_the_mean_size": 6.3, "mean_absolute_difference_in_changes_between_members_as_percent_of_their_mean_size": 15.4}, "RPBE against r²SCAN": {"on_each_member's_sign": {"agree": 2, "disagree": 0}, "on_each_pair's_order": {"agree": 1, "disagree": 0}, "mean_difference": -0.665, "mean_absolute_difference_as_percent_of_the_mean_size": 23.1, "mean_absolute_difference_in_changes_between_members_as_percent_of_their_mean_size": 9.9}}}]}